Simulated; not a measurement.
{"material": "amorphous Si₃₈Al₃₃La₂₉ oxynitride with 8% N", "family": "silicate, aluminate and oxynitride glasses", "design": {"Al": 33, "Mg": 0, "Sr": 0, "La": 29, "Y": 0, "Sc": 0, "Ta": 0, "Ti": 0, "nitrogen": 8}, "nominal_atomic_percent": {"Si": 14.48, "Al": 12.57, "La": 11.05, "O": 56.95, "N": 4.95}, "method": "A learned potential (a NEP fitted to r²SCAN) cooled 16 melts of about 399 atoms from 3604 K at 7 K/ps in LAMMPS. Anions were kept from pairing in the melts, and any percentage of N in the name is of the anions. The densities and neighbours are the potential's, at 300 K, over the 16 that stayed amorphous. The mean coordination counts the anions around a cation, which lie within 2.4 Å of Al, 3.2 Å of La and 2.1 Å of Si, or 0.1 Å more for nitrogen. The neighbours are counted in the same way. The rest are means over small cells, which the potential quenched faster. r²SCAN in the DFT code relaxed the atoms without spin, in a cell whose volume the potential had set, and HSE06 was run on the result. A gap lies between a cell's highest filled and lowest empty levels at Γ, so tail and defect states count. The formation energy is from the elements' crystals and O₂ and N₂ molecules, with no correction. The quench is many orders of magnitude faster than any real melt's, and the glass has no hydrogen or pores, so a deposited film may be denser or lighter. This composition may crystallise, unmix or lose nitrogen when it is really melted.", "check_against_measurements": {"summary": "This method's density was compared with 56 measurements on bulk silicate, aluminate and oxynitride glasses, of which 23 were new after the potential's last refit. It was 4% low on average and 11% low at worst, in the only glass with Ta, and a change between two glasses was off by 3.7% (root mean square). Only one glass had Ti, and every one with nitrogen also had Mg, Sr, Sc, Y or La. The number density is the same quantity over the known mean mass, so it has the same errors. No deposited film was compared, and nor was any gap, formation energy or coordination number.", "properties": {"density": {"bar": "met", "least_change_taken_as_resolved": "8%"}, "number density": {"bar": "met", "least_change_taken_as_resolved": "8%"}}}, "density_g_per_cm3": {"mean": 3.918, "standard_error": 0.012}, "atoms_per_nm3": {"mean": 72.367, "standard_error": 0.214}, "mean_coordination": {"mean": 4.994, "standard_error": 0.01}, "formation_energy_ev_per_atom": {"mean": -3.082, "standard_error": 0.009}, "r2scan_gap_ev": {"mean": 3.507, "standard_error": 0.145}, "hse06_gap_ev": {"mean": 4.615, "standard_error": 0.142}, "each_glass_density_g_per_cm3": [3.921, 3.955, 3.978, 3.868, 3.944, 3.899, 3.896, 3.927, 3.953, 3.91, 3.81, 3.84, 3.893, 3.989, 3.952, 3.952], "neighbours": {"Al": {"O": {"number": 3.823, "distance_angstrom": 1.794}, "N": {"number": 0.35, "distance_angstrom": 1.87}}, "La": {"O": {"number": 6.804, "distance_angstrom": 2.589}, "N": {"number": 0.427, "distance_angstrom": 2.711}}, "Si": {"O": {"number": 3.414, "distance_angstrom": 1.64}, "N": {"number": 0.586, "distance_angstrom": 1.703}}}, "small_cells": {"asked": 6, "relaxed": 6, "with_hse06": 6, "whose_relaxation_ended_early": 0, "with_crystalline_order": 0}, "run_times": ["a learned potential's quench at 7 K/ps in LAMMPS, 4 melts to a run, 4 runs (399 atoms): 3,609 to 4,575 s each on 4 vCPUs (AMD EPYC).", "a learned potential's quench of 6 small cells in LAMMPS (79 atoms): 279 s on 4 vCPUs (AMD EPYC).", "r²SCAN relaxation, 6 runs (79 to 81 atoms): 36 to 123 s each on 16 vCPUs (AMD EPYC, Intel Xeon).", "r²SCAN single point, 6 runs (79 to 81 atoms): 11 to 24 s each on 16 vCPUs (Intel Xeon).", "HSE06 single point, 6 runs (79 to 81 atoms): 19 to 34 s each on 16 vCPUs (Intel Xeon)."]}